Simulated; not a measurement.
{"formula": "ScF3", "space_group": "R-3c", "property": "dielectric response", "method": {"name": "r²SCAN perturbation theory, at 0 K", "program": "dft", "known_error": "In our tests against measurements, in r²SCAN, electronic permittivities under 5, in transition metals' compounds, were typically 10% off (4 crystals), and static ones under 20 were 4% off (85, mostly measured at room temperature)."}, "notes": ["The indices and the reflectance, at normal incidence, hold well below the gap and above the vibrations, and the polarisability is by Clausius and Mossotti's relation. A single permittivity is a mean over directions, and the single index and the reflectance follow from the mean electronic permittivity. The principal indices are listed lowest first, and the birefringence is their spread.", "Tensors have x along a and y in the plane of a and b, and a Born tensor is that of the atom at its site's listed position, with a row for each direction of the field.", "The listed frequencies are harmonic, at Γ and transverse, with each degenerate set given once. Stability away from Γ wasn't calculated.", "The remaining notes are on the crystal's structure and ground state.", "The gap of a halide in r²SCAN is typically 25 to 35% too narrow, by our tests."], "structure": {"cell": {"a": 5.622, "c": 13.968}, "sites": [["Sc", "6b", 0, 0, 0], ["F", "18e", 0.4516, 0, 0.25]], "relaxed_in": "r²SCAN", "starting_structure": "a calculated one from the Materials Project"}, "values": {"static_permittivity": 7.5, "electronic_permittivity": 2.15, "ionic_permittivity": 5.35, "refractive_index": 1.47, "principal_refractive_indices": [1.465, 1.465, 1.468], "birefringence": 0.003, "reflectance_below_the_gap": 0.036, "electronic_polarisability_Å3_per_formula_unit": 4.22, "static_permittivity_tensor": [[7.43, 0, 0], [0, 7.43, 0], [0, 0, 7.64]], "electronic_permittivity_tensor": [[2.15, 0, 0], [0, 2.15, 0], [0, 0, 2.16]], "born_charges_e": [{"site": "Sc", "mean": 3.88, "tensor": [[3.87, -0.2, 0], [0.2, 3.87, 0], [0, 0, 3.9]]}, {"site": "F", "mean": -1.29, "tensor": [[-0.68, 0, 0], [0, -1.9, -0.89], [0, -0.89, -1.3]]}], "infrared_active_frequencies_cm-1": [136, 197, 199, 395, 463, 464], "permittivity_that_each_adds": [0.01, 1.16, 2.19, 0.05, 0.67, 1.28], "other_optical_frequencies_cm-1": [46, 91, 143, 243, 250, 397, 461, 637], "highest_polar_longitudinal_frequency_cm-1": 671}, "measured": ["Measured on ScF3 (Pm-3m): highest zone-centre phonon 520 cm⁻¹ (powder, infrared absorption band).", "Measured on ScF3 (Pm-3m): refractive index 1.401 (at 589 nm).", "Measured on ScF3 (Pm-3m): refractive index 1.4 (single crystal, refractometry at 589 nm)."], "ground_state": {"method": "r²SCAN", "program": "dft", "energy_above_hull_meV_per_atom": 0, "magnetic_order": "none"}, "notes_on_the_results": {"notes": ["Of the 5.35 that the ions add to the mean permittivity, 2.19 comes from the vibration at 199 cm⁻¹ (kinetic energy 61% F and 39% Sc), 1.28 from that at 464 cm⁻¹ (81% F and 19% Sc) and 1.16 from that at 197 cm⁻¹ (64% F and 36% Sc). The polar vibrations' mean frequency, weighted by what each adds and taken over inverse squares, is 238 cm⁻¹.", "The lowest optical vibration's kinetic energy is 100% F, and the highest one's 100% F.", "The structure's symmetry forbids piezoelectricity."]}, "run_times": {"this_property": ["r²SCAN DFPT Γ-point phonons, permittivity and Born charges with their ground state (8 atoms, 4×4×4 k-mesh, further k-points of its own for the field's response): 36 s on 4 vCPUs (Intel Xeon)."]}}